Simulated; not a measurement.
{"series": "Selective deposition: Hf(NMe₂)₄ [tetrakis(dimethylamido)hafnium], after aniline, on two surfaces. The first is each member in turn, and the second is amorphous HfO₂ with 6.7 OH per nm²", "what_changes": "the first surface", "about": "These values are gathered from the members' own records, and the series may have further members that aren't given here. A pair of members is compared in the methods that have both. The methods disagree on it if two put it in opposite orders, each by more than any stated margin, and it's otherwise too close to tell if one is within that margin. Signs are counted likewise. A percentage is null where the mean size is within the margin. Agreement between methods doesn't show that they're right.", "quantities": [{"quantity": "the inhibitor's binding energy on the first clean surface less that on the second, in eV, which is negative where the first binds it more strongly", "methods_and_checks": ["Plane-wave PAW DFT, on periodic slabs. Learned potentials quenched any glass and proposed the poses and paths, and r²SCAN+rVV10 refined the lowest, so it gives the structures, bond lengths and charges. The other functionals' energies are single points on those structures, with hybrids only where the slab has a gap. A lower pose or path may exist, and only a few sorts of first reaction were searched. This method's transition states missed our check against measurements: r²SCAN+rVV10 put 18 of 19, mostly of small molecules on silicon and metals, lower against the gas than experiments do, and was off by 0.38 eV on average (76% of their mean size, or 3.7 decades in a rate at 250 °C), and rev-vdW-DF2 by 0.30 eV (59%). A second check judged r²SCAN+rVV10's mean errors by pass marks that we fixed beforehand. Its measurements are mostly of small molecules, and its desorptions mostly of weakly bound ones, near 200 K. The 55 free-energy barriers to desorption from metals were 22% off, mostly too high, which passes, but is no better than guessing one value for all (rev-vdW-DF2 was 30% off, mostly too low, and misses). Without Au and Ag r²SCAN+rVV10's error is 32%, which would miss. The 31 on bare oxides and graphite were 18% off, which passes (rev-vdW-DF2 was 29% off, and misses). The 20 prefactors of desorption were 1.5 decades off, mostly too high, which only just passes, but is no better than guessing one value for all. The 16 free-energy barriers to a first reaction on metals were 26% off, mostly too low, which misses (rev-vdW-DF2 was 26% off, mostly too low, and misses). The 14 free-energy barriers to a layer's decomposition on metals were 51% off, mostly too high, which misses, and is no better than guessing one value for all (rev-vdW-DF2 was 50% off, and misses). The worst was four times too high, in a perfect layer that left its fragments no free site, and 3 more layers gave no value. The 10 chances that a precursor reacts at a collision were 4.2 decades off, too high in 8, which misses, and is no better than guessing one value for all (rev-vdW-DF2 was 4.0 decades off, too high in 8, and misses). About half of those references are our estimates from the dose that saturates a face, whereas the calculation is for its best site. The 12 chances that H₂ or CH₄ reacts at a collision with a metal were 1.6 decades off, too high in 12, which passes (rev-vdW-DF2 was 1.0 decades off, too high in 10, and passes). The 43 full layers' densities were 27% off, which misses. On metals the outcome was right for 42 of 43 molecules that react on heating, and 18 of 27 that leave whole, which misses. Another 5 of its slowest cases hadn't ended. No rate was checked for a precursor of Mo, Ru or Hf, on a native oxide, or for any precursor on a layer. These are calculated steps on ideal slabs, and no forecast of whether or where a film grows, even where the methods agree. A rule that we built on such steps called 22 of 50 published cases of selective deposition rightly (44%), where always saying “no selectivity” gets 25."], "members": [{"member": "Cu₂O(100) with 5.6 bridging OH per nm² (a model of copper's native oxide)", "r²SCAN+rVV10": 0.49, "rev-vdW-DF2": 0.42, "optB88-vdW": 0.51, "HSE06-D3(BJ)": 0.57}, {"member": "Ge(100)-(2×1), with one H on each dimer atom", "note": "Our H-terminated Ge(100) is taken to keep all its H, but a dimer's loss of H₂ costs only 1.3 eV on average in r²SCAN+rVV10. So a hot face has some bare dimers, whose reactions are left out, and can outweigh those that are given.", "r²SCAN+rVV10": 1.01, "rev-vdW-DF2": 0.82, "optB88-vdW": 0.93, "HSE06-D3(BJ)": 1.03, "ωB97M-V": 1.03}, {"member": "Mo(110), with half a layer of O in threefold hollows (2×1)", "r²SCAN+rVV10": 0.02, "rev-vdW-DF2": -0.04, "optB88-vdW": 0.06}, {"member": "Ru(0001), with a full layer of H in fcc hollows", "r²SCAN+rVV10": 0.58, "rev-vdW-DF2": 0.5, "optB88-vdW": 0.6}, {"member": "Ru(0001), with a quarter layer of O in hcp hollows (2×2)", "r²SCAN+rVV10": -0.38, "rev-vdW-DF2": -0.37, "optB88-vdW": -0.23}, {"member": "Si₀.₅Ge₀.₅(100), with OH on each dimer's Si and H on its Ge, on alternate sides of the row", "r²SCAN+rVV10": 0.64, "rev-vdW-DF2": 0.46, "optB88-vdW": 0.56, "HSE06-D3(BJ)": 0.71, "ωB97M-V": 0.7}, {"member": "Si₀.₅Ge₀.₅(100)-(2×1), with one H on each dimer atom", "note": "Our H-terminated SiGe(100) is taken to keep all its H, but a dimer's loss of H₂ costs only 1.7 eV on average in r²SCAN+rVV10. So a hot face has some bare dimers, whose reactions are left out, and can outweigh those that are given.", "r²SCAN+rVV10": 1.0, "rev-vdW-DF2": 0.79, "optB88-vdW": 0.9, "HSE06-D3(BJ)": 1.02, "ωB97M-V": 1.01}, {"member": "TiN(111), with a full layer of F in the places of the next N", "r²SCAN+rVV10": 0.83, "rev-vdW-DF2": 0.74, "optB88-vdW": 0.77}, {"member": "TiN(111), with a full layer of NH in the places of the next N", "r²SCAN+rVV10": 0.8, "rev-vdW-DF2": 0.69, "optB88-vdW": 0.76}, {"member": "TiN(111), with a full layer of O in the places of the next N, and H on one O in three", "note": "Our oxidised TiN ends in a closed, ordered layer, in which each O is bonded to three Ti, with no terminal OH or open Ti. In r²SCAN+rVV10 at 250 °C, eight inhibitors reacted 3 to 26 decades more slowly on it than on our amorphous TiO₂, so a real, disordered oxide on TiN may be far more reactive.", "r²SCAN+rVV10": 0.49, "rev-vdW-DF2": 0.32, "optB88-vdW": 0.39}, {"member": "W(110), with half a layer of O in threefold hollows (2×1)", "r²SCAN+rVV10": 0.05, "rev-vdW-DF2": 0.0, "optB88-vdW": 0.11}, {"member": "a disordered RuO₂ layer on Ru(0001), with 3.8 OH per nm² (a model of ruthenium's native oxide)", "r²SCAN+rVV10": -0.5, "rev-vdW-DF2": -0.34, "optB88-vdW": -0.36}, {"member": "amorphous MoO₃ with 4.1 OH per nm² (a model of molybdenum's native oxide)", "note": "Its binding on oxidised Mo has these doubts. In r²SCAN+rVV10 both the bound molecule and the face have gained spin, so an electron has probably moved between them, and the binding includes that. The bound molecule is an ion, with a Bader charge of +0.9 e and no bond to the face. D3's coefficients for Mo switch near these structures, by a step of about 0.18 eV for each such atom, so HSE06-D3(BJ)'s values are less sure.", "r²SCAN+rVV10": 0.27, "rev-vdW-DF2": 0.33, "optB88-vdW": 0.29, "HSE06-D3(BJ)": 0.18}, {"member": "amorphous WO₃ with 4.1 OH per nm² (a model of tungsten's native oxide)", "note": "Its binding on oxidised W has these doubts. D3's coefficients for W switch near these structures, by a step of about 0.13 eV for each such atom, so HSE06-D3(BJ)'s values are less sure.", "r²SCAN+rVV10": 0.31, "rev-vdW-DF2": 0.2, "optB88-vdW": 0.24, "HSE06-D3(BJ)": 0.42, "ωB97M-V": 0.43}, {"member": "bare C54-TiSi₂(001)", "note": "Its binding on TiSi₂(001) has these doubts. The face has rearranged under the bound molecule, in that 3 of its Si–Si and 2 of its Ti–Si bonds parted. The binding includes that, and no barrier to it was searched for.", "r²SCAN+rVV10": -0.35, "rev-vdW-DF2": -0.35, "optB88-vdW": -0.29}, {"member": "bare Co(0001)", "r²SCAN+rVV10": -0.69, "rev-vdW-DF2": -0.62, "optB88-vdW": -0.2}, {"member": "bare CoSi₂(111), ending in a Si–Co–Si trilayer", "r²SCAN+rVV10": 0.1, "rev-vdW-DF2": 0.14, "optB88-vdW": 0.34}, {"member": "bare Cu(100)", "r²SCAN+rVV10": -0.03, "rev-vdW-DF2": 0.25, "optB88-vdW": 0.51}, {"member": "bare Cu(110)", "r²SCAN+rVV10": -0.3, "rev-vdW-DF2": -0.04, "optB88-vdW": 0.18}, {"member": "bare Ir(111)", "r²SCAN+rVV10": -1.52, "rev-vdW-DF2": -1.23, "optB88-vdW": -0.71}, {"member": "bare Mo(110)", "r²SCAN+rVV10": -2.07, "rev-vdW-DF2": -1.97, "optB88-vdW": -1.52}, {"member": "bare NiAl(110)", "r²SCAN+rVV10": 0.3, "rev-vdW-DF2": 0.2, "optB88-vdW": 0.35}, {"member": "bare NiSi(010), in the setting Pnma, whose b is the shortest axis", "r²SCAN+rVV10": -0.89, "rev-vdW-DF2": -0.74, "optB88-vdW": -0.4}, {"member": "bare Pt(111)", "note": "Its binding on Pt(111) has these doubts. The program warned of the electronic state or energy of the bound molecule (unconfirmed nonmagnetic state).", "r²SCAN+rVV10": -1.27, "rev-vdW-DF2": -0.99, "optB88-vdW": -0.58}, {"member": "bare Rh(111)", "r²SCAN+rVV10": -1.85, "rev-vdW-DF2": -1.66, "optB88-vdW": -1.2}, {"member": "bare Ru(0001)", "r²SCAN+rVV10": -2.08, "rev-vdW-DF2": -1.85, "optB88-vdW": -1.33}, {"member": "bare Ru(10-10)", "r²SCAN+rVV10": -1.76, "rev-vdW-DF2": -1.7, "optB88-vdW": -1.2}, {"member": "bare RuO₂(110)", "r²SCAN+rVV10": -1.1, "rev-vdW-DF2": -1.13, "optB88-vdW": -1.05}, {"member": "bare Ta(110)", "r²SCAN+rVV10": -2.51, "rev-vdW-DF2": -1.97, "optB88-vdW": -1.44}, {"member": "bare TiN(100)", "r²SCAN+rVV10": 0.05, "rev-vdW-DF2": 0.02, "optB88-vdW": 0.11}, {"member": "bare W(110)", "r²SCAN+rVV10": -2.28, "rev-vdW-DF2": -2.02, "optB88-vdW": -1.49}, {"member": "bare WC(0001), ending in W", "r²SCAN+rVV10": -1.91, "rev-vdW-DF2": -1.95, "optB88-vdW": -1.5}, {"member": "bare cubic TaN(100), distorted", "note": "Its binding on TaN(100) has these doubts. The single point of the bound molecule has a force of 0.13 eV/Å, where the run that made its structure had 0.02. That run had no spin, and the single point has moments. Our TaN(100) has only three planes, which may be too few. ", "r²SCAN+rVV10": -0.98, "rev-vdW-DF2": -0.95, "optB88-vdW": -0.72}, {"member": "bare tetragonal W₂N(001), of the β-Mo₂N type", "r²SCAN+rVV10": -2.13, "rev-vdW-DF2": -1.87, "optB88-vdW": -1.56}, {"member": "wurtzite CoO(0001) with 5.7 bridging OH per nm² (a model of cobalt's native oxide)", "note": "Its binding on oxidised Co has these doubts. The face has rearranged under the bound molecule, in that 1 of its Co–O bonds parted. The binding includes that, and no barrier to it was searched for. On the cobalt oxide, rev-vdW-DF2 and optB88-vdW nearly close the slab's gap (to 0.1 and 0.2 eV, against 0.9 in r²SCAN+rVV10 and 2.6 in HSE06-D3(BJ)), so their values there deserve less trust. For two layers' loss by heat they put the products 0.4 to 1.1 eV (18 to 36%) below r²SCAN+rVV10's, where HSE06-D3(BJ) put them 0.3 eV above.", "r²SCAN+rVV10": -0.08, "rev-vdW-DF2": -0.25, "optB88-vdW": -0.16, "HSE06-D3(BJ)": 0.04}, {"member": "θ-TaN(0001), with a full layer of NH in the places of the next N", "note": "Its binding on NH-covered TaN has these doubts. The single point of the bound molecule has a force of 0.16 eV/Å, where the run that made its structure had 0.03. That run had no spin, and the single point has moments.", "r²SCAN+rVV10": 0.78, "rev-vdW-DF2": 0.68, "optB88-vdW": 0.76}], "agreement": {"margin": 0.05, "all methods": {"on_each_member's_sign": {"agree": 30, "disagree": 1, "too_close_to_tell": 5}, "on_each_pair's_order": {"agree": 566, "disagree": 26, "too_close_to_tell": 38}}, "rev-vdW-DF2 against r²SCAN+rVV10": {"on_each_member's_sign": {"agree": 31, "disagree": 0, "too_close_to_tell": 5}, "on_each_pair's_order": {"agree": 586, "disagree": 8, "too_close_to_tell": 36}, "mean_difference": 0.0411, "mean_absolute_difference_as_percent_of_the_mean_size": 15.6, "mean_absolute_difference_in_changes_between_members_as_percent_of_their_mean_size": 16.1}, "optB88-vdW against r²SCAN+rVV10": {"on_each_member's_sign": {"agree": 31, "disagree": 1, "too_close_to_tell": 4}, "on_each_pair's_order": {"agree": 571, "disagree": 22, "too_close_to_tell": 37}, "mean_difference": 0.261, "mean_absolute_difference_as_percent_of_the_mean_size": 32.9, "mean_absolute_difference_in_changes_between_members_as_percent_of_their_mean_size": 29.8}, "HSE06-D3(BJ) against r²SCAN+rVV10": {"on_each_member's_sign": {"agree": 6, "disagree": 0, "too_close_to_tell": 1}, "on_each_pair's_order": {"agree": 19, "disagree": 0, "too_close_to_tell": 2}, "mean_difference": 0.0471, "mean_absolute_difference_as_percent_of_the_mean_size": 13.4, "mean_absolute_difference_in_changes_between_members_as_percent_of_their_mean_size": 17.2}, "ωB97M-V against r²SCAN+rVV10": {"on_each_member's_sign": {"agree": 4, "disagree": 0}, "on_each_pair's_order": {"agree": 5, "disagree": 0, "too_close_to_tell": 1}, "mean_difference": 0.0525, "mean_absolute_difference_as_percent_of_the_mean_size": 7.1, "mean_absolute_difference_in_changes_between_members_as_percent_of_their_mean_size": 15.0}}}]}